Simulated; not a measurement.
{"fragment": "HF", "formula": "HF", "covered_by": "O*, 12 in the cell, or 11.8 a nm²", "face": "Ru(0001)", "about": "Part of a network of reactions for the thermal atomic layer deposition of Ru on itself. The slab was cut from the crystal at rev-vdW-DF2's lattice (a = 2.711, c = 4.276 Å), and is 6.4 Å thick, with its lowest 50% of atoms held. In rev-vdW-DF2's tests of this slab with Cl, CO and an adatom, a finer k-mesh than the energies' moved an energy of adsorption by up to 0.01 eV (0.5%), a wider cell (where the site was the same) by 0.01 eV (0.6%), and more held layers by 0.07 eV (3.3%), where the percentages are of those energies' mean size.", "method": "Plane-wave PAW DFT in our DFT code. rev-vdW-DF2 made the structures and vibrations, from starts that learned potentials proposed, and r²SCAN+rVV10, optB88-vdW and RPBE are single points on those structures. optB88-vdW is close kin to rev-vdW-DF2, so their agreement shows little. RPBE has no dispersion, so it binds large fragments too weakly, to the slab and to each other. A star marks what is adsorbed. Energies are electronic, with no zero-point energy unless they say so. PET-MAD ran with D3 dispersion. The slab is Ru64, with its lowest 32 atoms held, in a cell of 1.02 nm² by 22.5 Å, with a dipole correction. Its k-mesh is 2×2 shifted for structures and 3×3 shifted for energies, which are extrapolated from a Gaussian smearing of 0.2 eV. Each energy had a search for lower electronic states. rev-vdW-DF2's also tested for a magnet, and the other methods have spin only where it found one. In a bond or a structure the slab's atoms are marked (s) and the layer's (l), and z is from the slab's highest atom under the layer alone. Atoms count as bonded within 1.22 times the sum of their covalent radii plus 0.1 Å, and hollows of different stacking aren't told apart. Wavenumbers are with the slab held still, so by the reduced mass the stretch of a bond to one of its atoms is too low, by up to about half where that atom is much the lighter. The layer is held still too, so the stretch of a heavy atom's bond to one of its light atoms can be several times too low. The layer's copies are spectators, and whatever the equation names is added to them. Every structure has that same count, which stay whole on the slab but are arranged anew, and its energy is taken against the layer alone, as its own search arranged it, which needn't be the lowest way. What is added can squeeze the spectators into the rest of a small cell, which can cost more than on a wide face at this coverage. Only a metal atom that is added, bare or in a complex, may bond to spectators, and not if one of its ligands is their like. Any other bond to one counts as another species, and so as another step. Whether such a layer would form, or last at a process's temperature, isn't tested here.", "the_layer_alone_in_rev-vdW-DF2": {"copies_by_their_bonds": {"O to 3 Ru": 12}}, "known_errors": ["Against 9 binding energies of H, O and small molecules on Ru, Rh and Ir, derived from measurements, the mean absolute error was 0.33 eV (29% of the mean size) in rev-vdW-DF2, 0.49 (43%) in r²SCAN+rVV10, 0.33 (29%) in optB88-vdW and 0.29 (25%) in RPBE. In rev-vdW-DF2, all of them were too strong. RPBE's error is mostly that of NH₃ and two alkanes, which it binds too weakly or not at all. In rev-vdW-DF2, 7 differences between them of over 0.2 eV (0.61 on average) were 25% off, and 100% had the right sign. So rev-vdW-DF2 missed our pass mark (0.2 eV and 25%, with differences under 50% off and 85% right in sign). Trends between faces are barely tested. No measured case had a halogen, a precursor or a large ligand, or was on Mo or a compound.", "That check is of clean faces. Among spectators only two values were checked, water's binding among O on Ru and CO's barrier to burning among O on Rh (with 0.44 of a layer, against the measured 0.5), and the mean absolute error was 0.18 eV (20% of the mean size) in rev-vdW-DF2, 0.33 (37%) in r²SCAN+rVV10, 0.18 (21%) in optB88-vdW and 0.27 (30%) in RPBE. These are too few for a pass.", "A lower arrangement may exist. A fragment that is no step's reactant has seldom had such a start.", "Of 161 random states and tops on covered faces, a search twice as long from another seed found one lower by over 0.1 eV for 29 (18%), by 1.12 eV at most, and only a higher one for 25. It found one for 1 of the 2 that had none.", "In 14 random cases with no spin in the narrower cells, VASP's r²SCAN+rVV10 gave the saddles' heights over their two ends within 0.008 eV of this program's on average (1.0% of their mean size), and 0.04 eV at worst."], "search": "The learned potential PET-MAD relaxed 56 starts, and then 32 changes to the lowest. Another learned potential relaxed the lowest again. DFT relaxed 3 of the proposed structures.", "reaction": "HF(g) → HF*", "its_energy_eV": {"covered": {"rev-vdW-DF2": -0.2, "r²SCAN+rVV10": -0.27, "optB88-vdW": -0.24, "RPBE": 0.02, "range": "0.29 eV, 159% of their mean size (0.07 eV without RPBE)", "signs": "too near zero to tell"}, "clean": {"rev-vdW-DF2": -0.22, "r²SCAN+rVV10": -0.33, "optB88-vdW": -0.23, "RPBE": 0.04}}, "rise_from_the_clean_face_eV": {"rev-vdW-DF2": 0.02, "r²SCAN+rVV10": 0.05, "optB88-vdW": -0.01, "RPBE": -0.02, "range": "0.07 eV, of values near zero (0.06 eV without RPBE)", "signs": "too near zero to tell"}, "in_rev-vdW-DF2": {"bonded": "it lies clear of the slab", "bonded_on_the_clean_face": "no bond to the slab", "bonds_to_the_slab_Å": "none, and the nearest contact is 3.04 Å", "own_bonds_Å": {"F1–H2": 0.94}, "bader_charge_e": -0.01, "bader_charges_e": {"F1": -0.71, "H2": 0.7}, "work_function_eV": {"the_layer_alone": 6.48, "with_it": 6.64}, "wavenumbers_cm-1": "34 58 95 325 395 3787", "to_the_nearest_spectators_Å": ["H2–O(l) 2.06", "F1–O(l) 3.10", "F1–O(l) 3.16"], "structure_Å": "F1 0.00 0.00 3.10; H2 -0.91 0.00 2.88; O(l) -2.13 -0.05 1.22; O(l) -0.78 2.31 1.19; O(l) -0.80 -2.39 1.19"}, "run_times": ["a search for a fragment's layers with the learned potential PET-MAD (82 atoms): 707 s on 16 vCPUs (AMD EPYC).", "anneals by molecular dynamics, and relaxations with a learned potential, and not DFT (76 atoms): 113 s on one shared H100.", "relaxations with a learned potential, and not DFT, 2 runs (76 to 78 atoms): 1 to 2 s each on one shared H100.", "rev-vdW-DF2 relaxation of a slab in our DFT code, 7 runs (76 to 78 atoms): 34 to 184 s each on 16 vCPUs (AMD EPYC, Intel Xeon).", "rev-vdW-DF2 single point on a slab in our DFT code, with a search for lower electronic states, 3 runs (76 to 78 atoms): 17 to 366 s each on 16 vCPUs (AMD EPYC, Intel Xeon).", "a search for a fragment's poses with the learned potential PET-MAD (66 atoms): 107 s on 16 vCPUs (AMD EPYC).", "a search for a fragment's poses among spectators with the learned potential PET-MAD (78 atoms): 329 s on 16 vCPUs (Intel Xeon).", "r²SCAN+rVV10 single point on a slab in our DFT code, with a search for lower electronic states, 2 runs (76 to 78 atoms): 132 to 236 s each on 16 vCPUs (AMD EPYC, Intel Xeon).", "optB88-vdW single point on a slab in our DFT code, with a search for lower electronic states, 2 runs (76 to 78 atoms): 44 to 74 s each on 16 vCPUs (AMD EPYC).", "RPBE single point on a slab in our DFT code, with a search for lower electronic states, 2 runs (76 to 78 atoms): 33 to 57 s each on 16 vCPUs (AMD EPYC).", "rev-vdW-DF2 force constants of an adsorbate by finite differences in our DFT code (78 atoms): 484 s on 16 vCPUs (Intel Xeon)."]}